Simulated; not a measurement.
{"formula": "La2ScAg2", "space_group": "P4/mbm", "property": "orbital make-up of the electronic states", "method": {"name": "r²SCAN, with Löwdin's projections of the states", "program": "our DFT code", "known_error": "In our tests on 61 crystals, our DFT code and VASP agreed within 0.05 eV on a centre and 1 point on a share nine times in ten, but another choice of orbitals often changes a share by 10 to 60% of itself, and typically moves a centre by 0.1 eV, or by 0.3 for an early metal's d and 0.7 for a metal's p."}, "notes": ["Our DFT code projects the states on free atoms' orbitals, made orthogonal by Löwdin's method, and our own script averages over energy, so counts and shares are approximate.", "A shell's centre is the mean energy of the middle 80% of its filled states, over all its element's atoms, and its marks are the means around their 10% and 90% points. Its count includes its share of the bonds, so a formally empty shell has one too.", "Energies are from the Fermi level, and states are counted down to −12 eV, or −17 for La 5d and Sc 3d. A shell may have gaps between its marks, so its centre is a mean and needn't be a level. Weight in a distant band can pull a mark far out, and the centre too.", "Densities of states are of both spins, and are converged to about 5%, except beside narrow peaks and in dips. Those at the Fermi level are averaged over about 0.1 eV, so beside a steep edge they take in its tail.", "The rest of the states lies in shells that aren't named, such as most elements' outer s, or in no orbital, as between the atoms. Most metals' empty p shells aren't projected on, so their neighbours' counts and shares take in part of that weight.", "The d shells of La and Sc are wide enough to take in part of the neighbours' states, so their weight in the filled states and at the Fermi level can be too high.", "The f shell of La is empty in the free atom, so its count is mixed in from other states, and its weight in the filled states and at the Fermi level depends much on the projection."], "values": {"filled_shells": {"La 5d": {"electrons_per_atom": 2.5, "centre_eV": -1.45, "lower_mark_eV": -4.7, "upper_mark_eV": -0.2}, "La 4f": {"electrons_per_atom": 0.1, "centre_eV": -1.38, "lower_mark_eV": -5.3, "upper_mark_eV": -0.1}, "Sc 3d": {"electrons_per_atom": 1.5, "centre_eV": -0.75, "lower_mark_eV": -2.8, "upper_mark_eV": -0.1}, "Ag 4d": {"electrons_per_atom": 9.7, "centre_eV": -5.33, "lower_mark_eV": -5.8, "upper_mark_eV": -5.0}}, "states_at_the_fermi_level_per_eV_per_atom": 1.16, "mean_states_per_eV_per_atom_in_ranges_from_the_fermi_level": {"−1.5 to 0 eV": 0.74, "−0.3 to 0 eV": 1.2, "0 to 0.3 eV": 0.98, "0 to 1.5 eV": 1.41}, "shares_at_the_fermi_level_percent": {"La 5d": 50, "Sc 3d": 23, "La 4f": 6, "Ag 4d": 1, "the rest": 19}, "states_at_the_fermi_level_per_eV_per_atom_of_its_element": {"La 5d": 1.46, "La 4f": 0.17, "Sc 3d": 1.35, "Ag 4d": 0.042}}, "structure": {"cell": {"a": 8.348, "c": 3.991}, "sites": [["La", "4g", 0.1784, 0.6784, 0], ["Sc", "2b", 0, 0, 0.5], ["Ag", "4h", 0.3769, 0.8769, 0.5]], "relaxed_in": "r²SCAN", "starting_structure": "a calculated one from the Alexandria database"}, "ground_state": {"method": "r²SCAN", "program": "our DFT code", "energy_above_hull_meV_per_atom": 63, "magnetic_order": "none"}, "notes_on_the_results": {"notes": ["Within 1.5 eV of the Fermi level the density of states, per eV and atom and averaged over about 0.1 eV, is highest (2.91) at +0.70 eV. It stays above half of that from +0.48 to +0.97 eV. Within 1.5 eV of the Fermi level it is lowest (0.25) at −1.20 eV."]}, "run_times": {"this_property": ["Our DFT code, r²SCAN single point with density of states (10 atoms, 225 k-points, 1,088-point k-mesh for the density of states): 26 s on 16 vCPUs (AMD EPYC)."]}}